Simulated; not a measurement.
{"formula": "MgTa2Ir3Sb3", "space_group": "Cc", "property": "point defect", "of": {"defect": "Mg vacancy"}, "method": {"name": "HSE06 supercell at one k-point, with the atoms held where r²SCAN left them after a search in PBEsol, and corrected for its size", "program": "VASP 6.6.1, with our DFT code for the band gap and the permittivities, and pydefect 0.10.1 for the correction"}, "notes": ["Charges from +2 to −2 were calculated, in a supercell of 54 atoms whose images lie 9.8 Å apart. There, at one mean-value k-point, away from Γ, VASP relaxed ten defect structures with PBEsol, and then, with r²SCAN, the best at each charge that the defect held. A relaxation stops, often at its first step in the second functional, once it is predicted to gain under 4 meV more in the first or 8 meV in the second, and that gain is counted. One that runs out of steps may have up to 50 meV left. The size correction (after Kumagai and Oba) uses a static permittivity of 22 to 23 by axis.", "This method has missed carriers that trap themselves on low-spin Co in its oxides, so it may miss one on Ir here, and a level near a band edge may in truth be deeper."], "caution": "Some of these results are doubtful; see the notes after them.", "values": {"host_band_gap_eV": 1.52, "stable_charges": [0, -1, -2], "transition_levels": [{"charges": "0/-1", "above_valence_band_eV": null, "below_conduction_band_eV": null}, {"charges": "-1/-2", "above_valence_band_eV": null, "below_conduction_band_eV": null}]}, "structure": {"cell": {"a": 7.608, "b": 13.17, "c": 7.614, "beta": 109.51}, "sites": [["Mg", "4a", 0, 0.0856, 0], ["Ta", "4a", 0.0027, 0.2517, 0.5052], ["Ta", "4a", 0.0048, 0.4168, 0.0051], ["Ir", "4a", 0.3644, 0.4065, 0.1145], ["Ir", "4a", 0.3721, 0.2402, 0.6373], ["Ir", "4a", 0.3969, 0.0833, 0.1368], ["Sb", "4a", 0.2417, 0.0774, 0.7565], ["Sb", "4a", 0.2508, 0.2468, 0.2578], ["Sb", "4a", 0.2662, 0.4198, 0.7488]], "relaxed_in": "r²SCAN", "starting_structure": "a calculated one from the Open Quantum Materials Database"}, "ground_state": {"method": "r²SCAN", "program": "our DFT code", "energy_above_hull_meV_per_atom": 0, "magnetic_order": "none"}, "notes_on_the_results": {"notes": ["VASP then ran HSE06 on three of the defect's structures and on the perfect cell, with the atoms held. Those are the states that were stable in r²SCAN or might become so, and the hybrid hasn't tested any other charge. The valence-band top is the perfect cell's highest level, moved by r²SCAN's step from its k-point to the true top, and the gap of 1.5 eV is HSE06's by our DFT code. These values leave out spin–orbit coupling, which narrows the ground state's gap by 0.10 eV.", "A carrier is widely spread in the hybrid. In so small a cell its exchange with itself and the size correction then make its level too deep, so that isn't settled. In our tests such acceptors came out 0.15 to 0.35 eV deeper than measured.", "As the Fermi level rises through the gap, the defect's charge goes from 0 to −1, then −2. (0/−1) isn't settled, and came out 0.19 eV above the valence-band top and 1.33 eV below the conduction-band bottom. (−1/−2) isn't settled, and came out 0.36 eV above the valence-band top and 1.17 eV below the conduction-band bottom. No positive state was found to be stable in the gap.", "Counting from the valence-band top, the study from r²SCAN's energies, in the same gap, has (0/−1) at 0.05 eV; (−1/−2) at 0.22 eV.", "At a charge of 0, its 4 nearest Ir (at first 2.77 to 2.85 Å away) move about 0.05 Å outwards, and its 6 nearest Sb (at first 3.00 to 3.09 Å away) move about 0.05 Å inwards. At a charge of −1, with one unpaired electron, its 4 nearest Ir (at first 2.77 to 2.85 Å away) move about 0.05 Å outwards, and its 6 nearest Sb (at first 3.00 to 3.09 Å away) move about 0.1 Å inwards. At a charge of −2, its 4 nearest Ir (at first 2.77 to 2.85 Å away) move about 0.1 Å outwards, and its 6 nearest Sb (at first 3.00 to 3.09 Å away) move about 0.1 Å inwards.", "At a charge of 0 and −1 a carrier has a wide orbital, which in so small a cell gains up to 0.12 eV too much by exchange with itself, so it may be bound that much less.", "The remaining notes are on the crystal's structure and ground state.", "Without spin–orbit coupling, a narrow gap in r²SCAN of a compound of Sb, Te, Hg or Tl can be too wide as well as too narrow."], "on_the_method": {"known_error": "This sort of defect wasn't checked systematically, but donors' levels deeper than 0.1 eV were 0.3 eV from measured ones on average, and anion vacancies' 0.5 eV."}}, "run_times": {"this_property": ["Our DFT code, r²SCAN single point (18 atoms, 3×3×3 k-mesh): 22 s on 4 vCPUs (Intel Xeon).", "Our DFT code, HSE06 single point with band energies (18 atoms, 36 k-points, bands at 2 k-points): 4.2 min on 16 vCPUs (Intel Xeon).", "Our DFT code, r²SCAN single point with band energies (18 atoms, 63 k-points, bands at 4 k-points): 38 s on 4 vCPUs (Intel Xeon).", "Our DFT code, r²SCAN DFPT Γ-point phonons, permittivity and Born charges with their ground state (18 atoms, 4×4×4 k-mesh, further k-points of its own for the field's response): 5.5 min on 16 vCPUs (Intel Xeon).", "pydefect, finite-size charge corrections, 12 runs: 2 to 3 s each on 4 vCPUs, summing to 28 s.", "Its runs, timed or not, include those on the perfect crystal, and the semilocal search for the defect's structures."]}}